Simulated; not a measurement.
{"what": "Modifying a surface, as before an etch: added Br, on bare Si(100), with buckled dimers (p(2×2))", "coverage": "12 Br atoms in the cell, which is 10.2 per nm², or 3/2 for each (1×1) cell of the unreconstructed face", "series": "The coverage changes, through 2, 4, 6, 8, 10, 12 and 16 in the cell.", "method": "Plane-wave PAW DFT in our DFT code, with a smooth cutoff centred on 570 eV, a Γ-centred 3×3 mesh, a dipole correction, and Gaussian smearing of 0.02 eV, extrapolated to zero. Slabs and gases were relaxed in r²SCAN+rVV10. RPBE, rev-vdW-DF2 and HSE06 are single points on the r²SCAN+rVV10 structures and lattice, and of those only rev-vdW-DF2 has dispersion. The cell keeps the untreated lattice, so a modified layer can be strained. Energies have no zero-point, thermal or spin–orbit terms, and none is a barrier. Each slab's energy had a search for lower electronic states, spin-polarised ones included (a lighter one in HSE06). Each gas is the lowest of a few shapes, in each functional's own lowest spin, which needn't be the measured ground state.", "starting_surface": "H₁₆Si₅₆, over 118.2 Å². The slab was cut from the bulk crystal, with 7 atomic layers and an H-capped back. The lowest 2 layers and their H are held. The p(2×2) buckling stands in for the real face's closely related c(4×2).", "search": "Basin hopping with short anneals, on the learned potentials PET-MAD-XS and PET-MAD-S (1.6), which have no spin, tried 11,281 structures, with the added atoms on the surface, in its bonds and beneath it. From the lowest, 200 more were tried on another learned potential. The lowest structures on like materials, at a neighbouring coverage (after a further search) and with other added elements were also tried here, first on a learned potential. The surface's own atoms could move, but none was added or lost. A structure didn't count if a molecule had come off, if two like added atoms had bonded, if one lay among the held atoms, or if it stood over 6 Å above the starting top. DFT calculated 20 of them and relaxed 6, with PET-MAD-S choosing the optimiser's steps. The lowest in this cell needn't be the real surface's form, nor one that it can reach.", "known_errors": "This kind's check against measurements passed for structures, and missed for energies and levels. In r²SCAN+rVV10, 25 bond lengths of adatoms on metals, Si and Ge were off by a mean 1.3% (0.03 Å), and the commonest site was right in all 30 layers, though for I on Ni(100) the lowest structure was a rebuilt one, and not the measured overlayer. It overbound H, O, Cl and I on metals by a mean 12% of the bond to the free atom (0.41 eV in 14 cases, against a mark of 8%), and by 28% in the four with a halogen. On those 14, rev-vdW-DF2 erred by 12% and RPBE by 5%. They take the lowest calculated coverage, which can be below the measured one. In r²SCAN+rVV10, eight changes of a work function, ionisation energy or electron affinity were off by a mean 38% (0.51 eV, against a mark of 25%), and 11 of 12 measured signs were right. The largest error was 87% (2.6 eV), for O on diamond, where the search found a rebuilt layer that the real surface needn't have. No binding energy was checked on a semiconductor. Against nine measured enthalpies of reactions among main-group gases, the bare electronic energies were off by a mean 2% (0.16 eV) in r²SCAN+rVV10, 8% in RPBE, 5% in rev-vdW-DF2 and 2% in HSE06. Against four of tungsten's fluorides, which also lack spin–orbit coupling, r²SCAN+rVV10 overbound by a mean 7% (0.9 eV). Removal energies haven't been checked against measurements, and aren't etch rates. They can jump by several eV between coverages, with how well the hole heals. Of about 1,600 whose remaining atoms another calculation also reached, a fifth were over 10% lower with the rest in its lowest known form. RPBE's removal energies can be far below the others'. In one test each on Si, TiN and HfO₂, relaxing the slabs in RPBE at its own volume raised them by 1, 5 and 19% (up to 0.65 eV), which closed under a fifth of that difference. A second search, twice as hard and from another seed, ended over 0.05 eV a cell above or below the first in 3 of 78 plain overlayers, and in 33 of 76 rebuilt layers. Those 33 differed by a median 3% of the mean reaction energy (0.04 eV), and four by over 10%. On the same structures and one k-point, VASP differed from our DFT code by a mean 0.7% in both 173 reaction energies (0.01 eV) and 100 removal energies (0.03 eV). Lower structures can still have been missed. A rebuilt layer's shift of levels depends on the structure that its search ended in, which all the methods share. In 76 such layers a second search moved it by a mean 22% (0.24 eV) in r²SCAN+rVV10, and by up to 2 eV, with a change of sign. It moved 78 plain overlayers' shifts by a mean 4%, and seven of those by 0.05 to 0.5 eV.", "lowest_structure_in_r²SCAN+rVV10": "Back bonds broken in the cell: 5. Added atoms that lie beneath a neighbour: 0. Atoms other than H, N, O, S and halogens that lie over 1.2 Å from the starting places that they best match: 2 Si (up to 6.1 Å; 1 lifted by over 1.5 Å, and at most 3.6). New bonds among the surface's own atoms: 3 Si–Si.", "reaction_energies_eV (negative is downhill)": [{"reaction": "1/2 Br₂(g) → Br(surface)", "mean_from_the_starting_surface": {"r²SCAN+rVV10": -1.93, "RPBE": -1.36, "rev-vdW-DF2": -1.75, "HSE06": -1.68}, "methods_on_its_sign": "they agree", "mean_from_10_to_12_in_the_cell": {"r²SCAN+rVV10": -1.35, "RPBE": -0.74, "rev-vdW-DF2": -1.19, "HSE06": -1.07}}, {"reaction": "Br(g) → Br(surface)", "mean_from_the_starting_surface": {"r²SCAN+rVV10": -3.09, "RPBE": -2.48, "rev-vdW-DF2": -2.99, "HSE06": -2.82}, "methods_on_its_sign": "they agree"}, {"reaction": "HBr(g) → Br(surface) + 1/2 H₂(g)", "mean_from_the_starting_surface": {"r²SCAN+rVV10": -1.4, "RPBE": -0.88, "rev-vdW-DF2": -1.3, "HSE06": -1.14}, "methods_on_its_sign": "they agree"}], "taking_off_an_atom": {"about": "The energy to take one atom of the surface into the gas, alone or with ligands from within 5 Å. PET-MAD-S ranked up to 12 unlike atoms that have enough within that reach, mostly with only their own and the nearest others, and DFT relaxed what the easiest of those left behind. That had no further search, so each value is an upper bound on its reaction's energy in this cell. A lone atom was taken from a modified site. Bonds and moves are net changes, since a like atom can drop into the hole. Only these products were tried.", "from_this_surface": [{"leaves_as": "SiBr₃(g)", "its_unpaired_electrons_in_r²SCAN+rVV10": 1, "energy_eV": {"r²SCAN+rVV10": 2.44, "RPBE": 1.08, "rev-vdW-DF2": 2.37, "HSE06": 1.84}, "methods_on_the_sign": "they agree", "bonds_cut": {"Si–Si": 1}, "its_ligands": "It had 3 of its 3 ligands already.", "atoms_tried": 8, "largest_move_of_the_rest_Å": 0.37}, {"leaves_as": "SiBr₂(g)", "its_unpaired_electrons_in_r²SCAN+rVV10": 0, "energy_eV": {"r²SCAN+rVV10": 1.62, "RPBE": 0.47, "rev-vdW-DF2": 1.32, "HSE06": 1.06}, "methods_on_the_sign": "they agree", "bonds_cut": {"Si–Si": 1, "Si–Br": 1}, "net_bonds_gained_by_the_rest": {"Si–Br": 1}, "its_ligands": "It had 2 of its 2 ligands already.", "atoms_tried": 8, "largest_move_of_the_rest_Å": 2.06}, {"leaves_as": "SiBr₄(g)", "its_unpaired_electrons_in_r²SCAN+rVV10": 0, "energy_eV": {"r²SCAN+rVV10": 1.42, "RPBE": -0.8, "rev-vdW-DF2": 1.23, "HSE06": 0.42}, "methods_on_the_sign": "they disagree, though the two with dispersion agree", "bonds_cut": {"Si–Si": 1, "Si–Br": 3}, "net_bonds_gained_by_the_rest": {"Si–Si": 1, "Si–Br": 1}, "its_ligands": "It had 3 of its 4 ligands, but by the net change it left 1 of those behind, and took 2 from other atoms.", "atoms_tried": 8, "largest_move_of_the_rest_Å": 3.02, "with_the_rest_in_its_lowest_known_form": {"about": "Another calculation reached a lower structure of the remaining atoms, by taking SiBr₂ off the surface with added Br (10 in the cell), in another structure of that surface. Getting there from this one may take several hops, which weren't calculated.", "energy_eV": {"r²SCAN+rVV10": 0.03, "RPBE": -1.95, "rev-vdW-DF2": -0.06, "HSE06": -0.86}}}], "from_the_starting_surface": [{"leaves_as": "Si(g)", "its_unpaired_electrons_in_r²SCAN+rVV10": 2, "energy_eV": {"r²SCAN+rVV10": 6.2, "RPBE": 5.56, "rev-vdW-DF2": 5.83, "HSE06": 6.2}, "methods_on_the_sign": "they agree", "bonds_cut": {"Si–Si": 3}, "atoms_tried": 4, "largest_move_of_the_rest_Å": 0.83}]}, "the_modified_layer": {"about": "All in r²SCAN+rVV10, as means over each group. For the surface's own atoms, two numbers are the values before and after the modification. Bonds are judged by distance. A back bond joins two of the starting surface's atoms, other than H and terminal groups, and counts as broken once it's 25% longer or another atom has gone into it. ICOHP (more negative for a stronger covalent bond, and not a bond energy) and the bond order ICOBI come from our DFT code's own, still provisional projection, and compare only between bonds of the same elements. Bader's charges are left out where their basins are in doubt. Löwdin's depend on the projection, and show only trends.", "added_atoms": [{"atoms": "12 Br, bonded to 1 Si", "height_over_those_Å": 1.56, "Bader_charge_e": -0.67, "Löwdin_charge_e": -0.14, "Br–Si": {"length_Å": 2.227, "range_Å": [2.21, 2.27], "ICOHP_eV": -6.3, "ICOBI": 0.91}}], "lowest_and_highest_added_atom_over_the_starting_top_Å": [-0.45, 3.99], "mean_distance_to_the_nearest_like_added_atom_Å": {"Br": 3.43}, "the_surface's_atoms": [{"atoms": "7 Si, bonded to 1 Br of the added atoms", "rise_Å": 0.13, "Bader_charge_e": [-0.05, 0.58], "change_of_Löwdin_charge_e": 0.19, "back_bonds_an_atom": {"before": 3.3, "kept": 2.7, "broken": 0.6, "new": {"Si": 0.3}}, "kept_back_bonds": {"to": "Si", "length_Å": [2.358, 2.37], "ICOHP_eV": [-5.49, -5.29], "ICOBI": [0.972, 0.877]}}, {"atoms": "1 Si, bonded to 2 Br of the added atoms", "rise_Å": -0.1, "Bader_charge_e": [0.32, 1.15], "change_of_Löwdin_charge_e": 0.63, "back_bonds_an_atom": {"before": 3.0, "kept": 2.0, "broken": 1.0}, "kept_back_bonds": {"to": "Si", "length_Å": [2.385, 2.376], "ICOHP_eV": [-5.22, -5.38], "ICOBI": [0.904, 0.877]}}, {"atoms": "1 lifted Si, bonded to 3 Br of the added atoms", "rise_Å": 3.58, "Bader_charge_e": [-0.36, 1.95], "change_of_Löwdin_charge_e": 0.47, "back_bonds_an_atom": {"before": 3.0, "kept": 0.0, "broken": 3.0, "new": {"Si": 1.0}}}], "broken_back_bonds_in_the_cell": 5}, "levels_eV": {"about": "The edges are the highest filled and lowest empty levels on the mesh, from the vacuum over the top face. The whole slab's are often states of its untreated back. They are a thin slab's, which may be surface states, and aren't the bulk's ionisation energy or electron affinity.", "edges": {"r²SCAN+rVV10": {"before": {"whole_slab": [-5.34, -4.99]}, "after": {"whole_slab": [-6.16, -4.57]}}, "HSE06": {"before": {"whole_slab": [-5.5, -4.79]}, "after": {"whole_slab": [-6.47, -4.45]}}}, "rise_of_the_vacuum_level_over_the_held_atoms'_potential": {"r²SCAN+rVV10": 0.53, "RPBE": 0.49, "rev-vdW-DF2": 0.54, "HSE06": 0.62}}, "other_structures": {"others_that_r²SCAN+rVV10_relaxed_to_within_0.01_to_0.2_eV_a_cell": 0}, "structure": {"about": "Relaxed in r²SCAN+rVV10, in Cartesian Å, and without its 48 deepest atoms.", "cell": [[10.872, 0.0, 0.0], [0.0, 10.872, 0.0], [0.0, 0.0, 29.0]], "added": ["Br 0.19 10.46 15.21", "Br 8.63 2.16 14.87", "Br 1.22 2.89 14.76", "Br 8.21 9.32 13.42", "Br 8.18 5.29 13.02", "Br 3.12 10.61 13.00", "Br 5.12 7.70 12.97", "Br 4.47 3.66 12.96", "Br 0.60 7.54 12.85", "Br 6.74 1.27 12.00", "Br 0.64 4.00 11.69", "Br 2.95 5.79 10.77"], "others": ["Si 10.56 1.43 14.08", "Si 10.55 0.90 11.70", "Si 9.06 9.88 11.43", "Si 2.03 0.24 11.13", "Si 5.27 2.72 11.12", "Si 6.07 7.68 10.96", "Si 7.64 5.86 10.94", "Si 10.61 8.21 10.91", "Si 7.11 9.53 9.91", "Si 3.80 1.35 9.87", "Si 6.66 4.10 9.75", "Si 1.33 9.41 9.68", "Si 9.43 6.67 9.65", "Si 10.03 1.81 9.59", "Si 4.35 6.96 9.51", "Si 0.76 3.56 9.47", "Si 5.46 10.87 8.63", "Si 8.15 2.76 8.47", "Si 2.66 2.71 8.36", "Si 8.17 8.15 8.31", "Si 2.79 8.21 8.31", "Si 0.03 10.87 8.31", "Si 10.81 5.38 8.29", "Si 5.45 5.40 8.22"]}, "run_times": ["r²SCAN+rVV10 relaxation of the starting surface in our DFT code, with other functionals' single points (72 atoms): 426 s on 16 vCPUs (AMD EPYC).", "r²SCAN+rVV10 relaxations of a gas in our DFT code, with other functionals' single points, 8 runs (1 to 5 atoms): 29 to 625 s each on 8 vCPUs (AMD EPYC, Intel Xeon).", "r²SCAN+rVV10 relaxations with the treatment undone, in our DFT code (72 atoms): 198 s on 16 vCPUs (AMD EPYC 9755).", "r²SCAN+rVV10 relaxations of the surfaces that products leave behind, in our DFT code, with other functionals' single points, 2 runs (71 to 80 atoms): 1,084 to 2,332 s each on 16 vCPUs (AMD EPYC, Intel Xeon).", "HSE06 single points in our DFT code, from r²SCAN+rVV10's states, 2 runs (71 to 84 atoms): 52 to 71 s each on one H200.", "basin hopping on the learned potentials PET-MAD-XS and PET-MAD-S (1.6), 4 runs (84 atoms): 1,198 to 2,218 s each on 16 vCPUs (AMD EPYC, Intel Xeon).", "random changes to structures, with no calculation: 5 s on 4 vCPUs (AMD EPYC).", "relaxations with a learned potential, and not DFT, 6 runs (84 atoms): 1 to 24 s each on one shared H100.", "r²SCAN+rVV10 relaxations of a coverage's candidates in our DFT code, with other functionals' single points (84 atoms): 819 s on 16 vCPUs (AMD EPYC).", "a look for atoms to remove, on the learned potential PET-MAD-S (1.6): 35 s on 16 vCPUs (AMD EPYC)."]}